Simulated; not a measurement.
{"formula": "Ba2HfZrN4", "space_group": "P4mm", "property": "electronic permittivity and Born charges", "method": {"name": "HSE06 perturbation theory, with the ions held, on the structure from r²SCAN", "program": "dft", "known_error": "In our tests of HSE06 on 19 crystals without moments, the electronic permittivity was typically 2% from the measured one, and at worst 35% too low."}, "notes": ["The indices and the reflectance, at normal incidence, hold well below the gap and above the vibrations, and the polarisability is by Clausius and Mossotti's relation. A single permittivity is a mean over directions, and the single index and the reflectance follow from the mean electronic permittivity. The principal indices are listed lowest first, and the birefringence is their spread.", "Tensors have x along a and y in the plane of a and b, and a Born tensor is that of the atom at its site's listed position, with a row for each direction of the field. An element's sites are numbered in the structure's order.", "The structure's stability wasn't tested in HSE06.", "The values leave out spin–orbit coupling.", "The remaining notes are on the crystal's structure and ground state.", "The gap in r²SCAN is typically 20 to 30% too narrow, by our tests."], "structure": {"cell": {"a": 4.15, "c": 8.404}, "sites": [["Ba", "1a", 0, 0, 0], ["Ba", "1b", 0.5, 0.5, 0.3034], ["Hf", "1a", 0, 0, 0.5603], ["Zr", "1b", 0.5, 0.5, 0.7336], ["N", "1a", 0, 0, 0.3248], ["N", "1b", 0.5, 0.5, 0.9701], ["N", "2c", 0.5, 0, 0.6427]], "relaxed_in": "r²SCAN", "starting_structure": "a calculated one from the Open Quantum Materials Database"}, "values": {"electronic_permittivity": 6.1, "refractive_index": 2.47, "principal_refractive_indices": [2.453, 2.453, 2.501], "birefringence": 0.048, "reflectance_below_the_gap": 0.179, "electronic_polarisability_Å3_per_formula_unit": 21.7, "electronic_permittivity_tensor": [[6.02, 0, 0], [0, 6.02, 0], [0, 0, 6.25]], "born_charges_e": [{"site": "Ba1", "mean": 2.78, "tensor": [[2.61, 0, 0], [0, 2.61, 0], [0, 0, 3.13]]}, {"site": "Ba2", "mean": 2.8, "tensor": [[2.66, 0, 0], [0, 2.66, 0], [0, 0, 3.07]]}, {"site": "Hf", "mean": 4.05, "tensor": [[4.43, 0, 0], [0, 4.43, 0], [0, 0, 3.28]]}, {"site": "Zr", "mean": 4.1, "tensor": [[4.39, 0, 0], [0, 4.39, 0], [0, 0, 3.52]]}, {"site": "N1", "mean": -3.3, "tensor": [[-2.56, 0, 0], [0, -2.56, 0], [0, 0, -4.78]]}, {"site": "N2", "mean": -3.25, "tensor": [[-2.55, 0, 0], [0, -2.55, 0], [0, 0, -4.66]]}, {"site": "N3", "mean": -3.59, "tensor": [[-4.52, 0, 0], [0, -4.47, 0], [0, 0, -1.78]]}]}, "ground_state": {"method": "r²SCAN", "program": "dft", "energy_above_hull_meV_per_atom": 0, "magnetic_order": "none"}, "run_times": {"this_property": ["HSE06 single point (8 atoms, 36 k-points): 13 s on 16 vCPUs (AMD EPYC).", "HSE06 DFPT permittivity and Born charges with their ground state (8 atoms, 36 k-points, 144-point k-mesh for the field's response in a reduced basis, 600-point k-mesh for the sum of the electric susceptibility, 18-point k-mesh for the exact exchange in that response): 6.1 min on 32 vCPUs (AMD EPYC).", "Together these used 3.3 vCPU-hours."]}}